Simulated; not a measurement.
{"formula": "BaB4O6F2", "space_group": "Cc", "property": "relaxed structure and formation energy", "method": {"name": "r²SCAN", "program": "dft", "known_error": "On oxides and halides in our tests, it missed measured formation enthalpies by 0.07 eV per atom and volumes by 1% on average. Its competing phases and elements may have used any of our builds. Put on one zero, their energies agreed within 0.13 meV per atom in nine of ten, but about one magnetic run in fifty ended in another state."}, "notes": ["The hull is built from a list of measured and predicted phases of these elements, in the same method. Most of those were relaxed by a learned potential and then loosely by DFT, which in a few left the potential's cell as it was.", "A label such as B1 counts that element's sites, in the structure's order.", "The formation energy is relative to bcc Ba, α-rhombohedral B, O₂ molecules and F₂ molecules.", "The gap in r²SCAN is typically 20 to 30% too narrow, by our tests."], "caution": "Some of these results are doubtful; see the notes after them.", "structure": {"cell": {"a": 6.618, "b": 11.515, "c": 10.223, "beta": 98.55}, "sites": [["Ba", "4a", 0, 0.1942, 0], ["B", "4a", 0.0179, 0.4772, 0.5746], ["B", "4a", 0.0717, 0.265, 0.6437], ["B", "4a", 0.1705, 0.0656, 0.5904], ["B", "4a", 0.3251, 0.3953, 0.1388], ["O", "4a", -0.0206, -0.0259, 0.0989], ["O", "4a", 0.116, 0.3734, 0.5812], ["O", "4a", 0.1188, 0.4204, 0.0747], ["O", "4a", 0.2222, 0.179, 0.6064], ["O", "4a", 0.305, 0.0206, 0.0624], ["O", "4a", 0.3669, 0.2756, 0.1137], ["F", "4a", 0.1239, 0.2812, 0.7858], ["F", "4a", 0.3302, 0.4136, 0.2806]], "relaxed_in": "r²SCAN", "before_relaxation": {"source": "a calculated one from the Open Quantum Materials Database", "space_group": "Cc", "cell": {"a": 6.444, "b": 11.404, "c": 9.163, "beta": 104.65}, "sites": [["Ba", "4a", 0, 0.2187, 0], ["B", "4a", 0.0186, 0.4534, 0.5626], ["B", "4a", 0.1033, 0.2429, 0.6588], ["B", "4a", 0.1757, 0.0395, 0.5975], ["B", "4a", 0.3403, 0.4248, 0.1709], ["O", "4a", 0.0035, 0.0028, 0.1404], ["O", "4a", 0.1111, 0.3462, 0.567], ["O", "4a", 0.1281, 0.4437, 0.0681], ["O", "4a", 0.2261, 0.1543, 0.6006], ["O", "4a", 0.2986, 0.0447, 0.0491], ["O", "4a", 0.3956, 0.2995, 0.1713], ["F", "4a", 0.2322, 0.2728, 0.8108], ["F", "4a", 0.3181, 0.4551, 0.3205]]}}, "values": {"formation_energy_eV_per_atom": -2.936, "energy_above_hull_meV_per_atom": 27, "cohesive_energy_eV_per_atom": 6.44, "band_gap_eV": 5.89, "gap_is_direct": false, "least_direct_gap_eV": 5.97, "density_g_per_cm3": 2.71, "volume_Å3_per_atom": 14.81, "magnetic_order": "none", "dimensions_of_bonding": 3, "is_polar": true, "nearest_neighbours_Å": {"B–O": 1.35, "B–F": 1.45, "Ba–F": 2.65}, "neighbours": {"Ba": "2 F at 2.65 and 2.66 Å and 6 O at 2.70 to 2.89 Å", "B1 and B3": "3 O at 1.35 to 1.40 Å", "B2 and B4": "3 O at 1.42 to 1.49 Å and 1 F at 1.45 to 1.46 Å", "O1, O2, O3, O4, O5 and O6": "2 B at 1.35 to 1.49 Å (119 to 132° apart) and 1 Ba at 2.70 to 2.89 Å", "F1 and F2": "1 B at 1.45 to 1.46 Å and 1 Ba at 2.65 to 2.66 Å"}, "lowest_mixture_of_other_formulas": [{"formula": "BaB5O7F3", "space_group": "Cmc2_1", "share_of_atoms": 0.41, "formation_energy_eV_per_atom": -2.936, "structure_is_by_analogy": true}, {"formula": "BaB2O3F2", "space_group": "P2_1", "share_of_atoms": 0.308, "formation_energy_eV_per_atom": -3.205, "structure_is_from": "our own calculations"}, {"formula": "BaB8O13", "space_group": "P4_122", "share_of_atoms": 0.282, "formation_energy_eV_per_atom": -2.699}], "energy_above_that_mixture_meV_per_atom": 16}, "notes_on_the_results": {"notes": ["DFT reaches this structure both by itself and after a learned potential has taken the relaxation's first steps. No distortion of lower symmetry was looked for, except any that an order of spins or orbitals brings, so the crystal may be unstable against one.", "The crystal's relaxation moved far from the starting structure.", "Through its 6 O and 2 F, Ba shares edges with 3 B, and corners with 8 B. Through its 3 O, B1 shares corners with 3 Ba and 3 B (B–O–B 127 to 132°). Through their 3 O and 1 F, B2 and B4 each share an edge with 1 Ba, and corners with 2 Ba and 3 B (B–O–B 119 to 131°). Through its 3 O, B3 shares an edge with 1 Ba, and corners with 1 Ba and 3 B (B–O–B 120 to 132°).", "The crystal lies 27 meV per atom above another structure of this formula, one from OQMD in space group P2_1/c. That structure has a formation energy of −2.963 eV per atom and 11.2 Å³ per atom, and is listed with 52 atoms in its primitive cell. On its own mesh of k-points, that structure's gap is 7.4 eV in r²SCAN.", "No moments survive from a start with parallel spins.", "The band gap is indirect, from the zone-boundary point k = (0.5, 0.5, −0.5) to Γ. The least direct gap lies at Γ. Here k is in the reciprocal axes of the conventional cell."]}, "run_times": {"relaxation_and_ground_state": ["The learned potential PET-MAD, first guess at the structure, which DFT may not use (26 atoms): 20 s on 4 vCPUs (AMD EPYC).", "r²SCAN single point, 2 runs (26 atoms, spin-polarised): 30 s (24 k-points) and 30 s (30 k-points) on 4 vCPUs (AMD EPYC).", "r²SCAN single point (26 atoms, 120 k-points): 17 s on 16 vCPUs (AMD EPYC).", "r²SCAN relaxation, 3 runs (26 atoms): from 9 s (18 k-points, 2 steps) to 13 s (24 k-points, 6 steps) on 16 vCPUs (AMD EPYC), summing to 33 s.", "r²SCAN single point with band energies, 2 runs (26 atoms, 24 k-points): 12 s (bands at 27 k-points) and 23 s (bands at 68 k-points) on 16 vCPUs (AMD EPYC).", "Together these used 28 vCPU-minutes."]}}